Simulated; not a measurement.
{"formula": "Cs5ScO4", "space_group": "Pmmn", "property": "spin–orbit splittings at the band edges", "method": {"name": "r²SCAN with spin–orbit coupling", "program": "dft", "known_error": "In our tests on 11 semiconductors with no atom heavier than tellurium, r²SCAN's split-off energies were typically 5% under the measured ones (in Carrier and Wei, arXiv:cond-mat/0403409), while its gaps are usually too narrow, and its spin splittings have had only one test against measurement (Sakano et al., arXiv:1205.3005)."}, "notes": ["The bands, and so the gap, were made self-consistent with spin–orbit coupling, with no atom moved.", "The crystal has an inversion, which with time reversal keeps every level twofold, so no band's spins are split.", "Coordinates of k are in the reciprocal axes of the conventional cell.", "The remaining notes are on the crystal's structure and ground state.", "The gap in r²SCAN+rVV10 is typically 20 to 30% too narrow, by our tests."], "structure": {"origin_choice": 2, "cell": {"a": 8.054, "b": 9.605, "c": 6.888}, "sites": [["Cs", "2a", 0.25, 0.25, 0.1441], ["Cs", "8g", 0.0114, 0.5627, 0.2604], ["Sc", "2b", 0.25, 0.75, 0.7856], ["O", "4e", 0.25, 0.5746, 0.9472], ["O", "4f", 0.5388, 0.25, 0.37]], "relaxed_in": "r²SCAN+rVV10", "starting_structure": "a calculated one from the Alexandria database"}, "values": {"r²SCAN_gap_without_the_coupling_eV": 2.11, "r²SCAN_gap_with_the_coupling_eV": 2.11, "valence_top_at": "zone-boundary point k = (0, 0, 0.5)", "conduction_bottom_at": "Γ", "valence_spin_splitting_meV": 0, "valence_spin_splitting_coefficient_α_eV_Å": 0, "conduction_spin_splitting_meV": 0, "conduction_spin_splitting_coefficient_α_eV_Å": 0}, "ground_state": {"method": "r²SCAN+rVV10", "program": "dft", "energy_above_hull_meV_per_atom": 57, "magnetic_order": "none"}, "notes_on_the_results": {"notes": ["Without the coupling, neither edge is a threefold level that lies clear of the other bands, so no split-off energy is given.", "The remaining notes are on the crystal's structure and ground state.", "Another structure of this formula, one built by analogy with a form of Cs₅FeO₄, in space group P2_1/c, lies 51 meV per atom below the crystal."]}, "run_times": {"this_property": ["r²SCAN single point, 2 runs (20 atoms): 17 s (24 k-points) and 35 s (72 k-points) on 4 vCPUs (Intel Xeon).", "r²SCAN single point with band energies, 2 runs (20 atoms, 24 k-points): 10 s (bands at 20 k-points) and 15 s (bands at 60 k-points) on 16 vCPUs (Intel Xeon).", "r²SCAN+SOC single point with band energies (20 atoms, 24 k-points, with a search for the band edges over many further k-points): 22 s on 16 vCPUs (Intel Xeon).", "Together these used 16 vCPU-minutes."]}}